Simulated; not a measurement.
{"material": "amorphous Zr₈₄Al₁₆ oxide", "family": "amorphous high-κ oxides", "design": {"base": "Zr", "second": "Al", "second_percent": 16, "third": null, "third_percent": 0, "fourth": null, "fourth_percent": 0, "nitrogen": 0}, "nominal_atomic_percent": {"Al": 5.48, "O": 65.75, "Zr": 28.77}, "method": "One cell of this glass, which learned potentials quenched from the melt and DFT then relaxed. One cell's values scatter about the glass's. Springs kept the hot anions from pairing. So fast a quench leaves more disorder than a real glass has, and the composition may really crystallise or unmix. VASP then calculated the cells in r²SCAN+rVV10 at one k-point, without spin. A cell counts as relaxed if no force is over 0.15 eV/Å. A learned potential proposes how the ions follow a strain or a field, and directions in which it slides are pinned. That can leave one cell's modulus a fifth too high. The moduli are Voigt's averages, an upper bound. Neighbours are counted within 1.32 times the cation's usual distance to its three nearest anions, and their means are over the cations. The mean bond length averages each kind of bond's median. The formation energy is from the elements' crystals and molecules, whose runs had their own cutoff and k-meshes, with no correction. The electrons' responses are plain r²SCAN's. The spectrum is of independent electrons on a finer mesh, with the empty bands raised by HSE06's shift. Tauc's line is fitted where α is 30,000 to 200,000 per cm, and no gap is given where it ends well below the cells' lowest transitions. The index is at 633 nm, from ε∞ in a finite field, with that spectrum's dispersion.", "check_against_measurements": {"summary": "Against measurements on dense films and bulk glasses of oxides and oxynitrides, this method's mean error, and its root-mean-square error in a change, were: density 1% low and 5% (45 cases); Young's modulus 18% low and 21% (29 cases); index 1% high and 3% (34 cases); dielectric constant κ 3% low and 37% (76 cases); Tauc gap 13% low and 23% (31 cases, and 1 with no value). Over amorphous materials of all sorts, they were 1% high and 2% for 50 bond lengths, and 1% high and 13% for 53 coordination numbers. No formation energy or thermal conductivity was compared.", "properties": {"density": {"bar": "met", "least_change_taken_as_resolved": "12%"}, "Young's modulus": {"bar": "missed, with an error in a change of 21% (23% among films), against a bar of 11% and 64% for predicting no change", "least_change_taken_as_resolved": "26%"}, "refractive index": {"bar": "missed, with an error in a change of 4.1% among films, against a bar of 3.5% and 19% for predicting no change", "least_change_taken_as_resolved": "7%"}, "dielectric constant κ": {"bar": "missed, with an error in a change of 37% (45% among films), against a bar of 15% and 90% for predicting no change", "least_change_taken_as_resolved": "57%"}, "Tauc gap": {"bar": "missed, with an error in a change of 23%, against a bar of 9% and 39% for predicting no change", "least_change_taken_as_resolved": "26%"}, "mean bond length": {"bar": "missed, with an error in a change of 2.7% among films, against a bar of 2% and 22% for predicting no change", "least_change_taken_as_resolved": "4%"}, "mean coordination number": {"bar": "missed, with an error in a change of 13% (15% among films), against a bar of 10% and 69% for predicting no change", "least_change_taken_as_resolved": "17%"}}}, "known_limit": "In the comparison with measurements, five of nine films with much La or Zr had a calculated κ of 1.6 to 1.8 times the measured one, though two of LaLuO₃ had a third too little. So a rise in κ that comes from adding either may not be real.", "atoms_in_the_cell": {"Al": 6, "O": 67, "Zr": 29}, "density_g_per_cm3": 5.141, "youngs_modulus_gpa": 127.356, "mean_coordination": 6.257, "mean_bond_length_angstrom": 2.101, "formation_energy_ev_per_atom": -3.57, "bulk_modulus_gpa": 110.628, "shear_modulus_gpa": 48.679, "failures": [], "structure_from_the_learned_potential": {"cubic_cell_side_angstrom": 10.796, "positions_angstrom": {"Al": [[8.254, 3.643, 2.373], [10.651, 4.672, 3.804], [0.624, 7.724, 4.431], [5.138, 6.537, 10.245], [2.468, 5.107, 8.016], [4.561, 8.481, 1.762]], "O": [[2.379, 6.861, 7.522], [0.004, 10.746, 2.933], [6.853, 2.878, 1.525], [1.641, 9.372, 7.666], [5.897, 0.127, 0.544], [3.727, 9.788, 4.833], [7.847, 0.093, 2.95], [2.132, 7.939, 10.714], [9.425, 0.065, 7.927], [2.024, 1.121, 1.96], [4.979, 1.181, 3.213], [8.761, 10.128, 5.371], [5.733, 2.8, 5.566], [9.299, 0.188, 0.136], [3.837, 1.335, 7.203], [6.141, 10.738, 5.594], [2.973, 3.461, 8.691], [2.342, 1.088, 4.447], [9.432, 3.217, 7.812], [1.642, 4.331, 6.446], [3.782, 10.649, 9.754], [8.159, 7.689, 3.625], [3.993, 3.063, 1.864], [6.31, 7.13, 9.042], [0.155, 2.865, 4.096], [2.992, 2.076, 10.681], [5.271, 2.898, 9.622], [3.705, 5.765, 9.573], [7.344, 5.43, 2.508], [4.612, 8.451, 7.577], [8.161, 6.646, 7.401], [0.826, 1.902, 7.93], [7.639, 3.172, 3.953], [10.318, 6.455, 3.79], [3.575, 3.128, 4.614], [9.566, 4.636, 5.42], [0.11, 0.851, 5.657], [3.839, 6.931, 2.118], [8.743, 5.222, 10.125], [8.111, 7.713, 0.52], [1.949, 4.799, 0.755], [3.519, 9.876, 1.914], [4.537, 6.916, 5.372], [10.11, 8.099, 8.886], [5.802, 8.514, 2.984], [10.69, 6.578, 0.833], [9.29, 2.019, 2.119], [1.28, 9.309, 5.089], [0.865, 0.463, 10.019], [9.753, 4.578, 2.178], [1.224, 8.255, 2.796], [6.839, 7.899, 5.608], [8.684, 1.869, 5.801], [10.759, 2.755, 10.768], [6.846, 2.109, 7.648], [8.119, 2.232, 10.117], [1.679, 4.789, 3.515], [4.185, 4.972, 6.946], [4.794, 5.015, 3.659], [6.912, 10.052, 8.555], [6.923, 5.451, 5.374], [5.048, 8.167, 0.116], [5.744, 5.045, 0.145], [0.922, 5.52, 9.055], [10.284, 7.932, 5.903], [6.571, 4.568, 7.864], [2.085, 6.927, 4.981]], "Zr": [[7.659, 0.961, 1.012], [0.055, 4.768, 10.685], [9.914, 1.601, 9.153], [7.562, 0.37, 7.02], [3.769, 4.002, 10.699], [1.926, 6.834, 1.513], [10.682, 9.907, 6.583], [5.237, 9.398, 9.258], [4.269, 0.932, 5.192], [9.459, 1.073, 4.055], [7.673, 3.557, 6.149], [4.873, 3.106, 7.594], [0.101, 0.966, 1.088], [3.191, 5.239, 5.075], [1.248, 7.72, 8.973], [0.089, 2.947, 6.367], [8.466, 7.152, 9.428], [5.585, 3.159, 3.397], [3.015, 8.374, 6.194], [7.088, 9.531, 4.244], [8.918, 6.664, 1.992], [7.065, 3.869, 9.784], [2.47, 1.249, 8.959], [2.02, 10.189, 3.365], [5.948, 6.599, 7.019], [6.031, 6.584, 3.782], [8.775, 6.695, 5.481], [2.211, 2.778, 3.242], [4.12, 0.899, 1.125]]}}, "structure_relaxed_by_dft": {"cubic_cell_side_angstrom": 10.781, "positions_angstrom": {"Al": [[8.26, 3.639, 2.355], [10.637, 4.673, 3.794], [0.611, 7.734, 4.443], [5.106, 6.509, 10.219], [2.483, 5.112, 8.014], [4.532, 8.455, 1.777]], "O": [[2.367, 6.863, 7.502], [10.766, 10.742, 2.936], [6.869, 2.901, 1.461], [1.66, 9.389, 7.683], [5.891, 0.102, 0.511], [3.723, 9.781, 4.8], [7.818, 0.114, 2.936], [2.152, 7.861, 10.755], [9.406, 0.072, 7.918], [2.023, 1.108, 1.949], [4.983, 1.187, 3.19], [8.742, 10.122, 5.362], [5.736, 2.786, 5.543], [9.292, 0.146, 0.149], [3.862, 1.324, 7.187], [6.123, 10.72, 5.586], [2.977, 3.442, 8.653], [2.337, 1.103, 4.436], [9.458, 3.225, 7.818], [1.655, 4.334, 6.424], [3.769, 10.603, 9.757], [8.172, 7.712, 3.615], [3.984, 3.05, 1.854], [6.286, 7.128, 9.046], [0.158, 2.876, 4.081], [2.963, 2.058, 10.651], [5.263, 2.86, 9.617], [3.685, 5.738, 9.517], [7.348, 5.409, 2.527], [4.609, 8.446, 7.584], [8.13, 6.675, 7.389], [0.849, 1.867, 7.884], [7.656, 3.119, 3.926], [10.312, 6.453, 3.787], [3.571, 3.132, 4.601], [9.546, 4.642, 5.403], [0.097, 0.856, 5.63], [3.813, 6.927, 2.217], [8.711, 5.224, 10.122], [8.078, 7.714, 0.52], [1.936, 4.772, 0.763], [3.51, 9.855, 1.913], [4.523, 6.919, 5.361], [10.112, 8.094, 8.885], [5.811, 8.504, 2.954], [10.668, 6.57, 0.846], [9.286, 2.024, 2.082], [1.277, 9.312, 5.101], [0.86, 0.459, 9.994], [9.752, 4.579, 2.167], [1.196, 8.268, 2.807], [6.819, 7.882, 5.578], [8.682, 1.876, 5.813], [10.741, 2.756, 10.744], [6.836, 2.114, 7.636], [8.106, 2.188, 10.078], [1.68, 4.805, 3.486], [4.196, 4.975, 6.93], [4.795, 4.998, 3.669], [6.926, 10.006, 8.529], [6.916, 5.439, 5.364], [5.011, 8.12, 0.14], [5.677, 5.028, 0.164], [0.937, 5.518, 9.049], [10.263, 7.932, 5.909], [6.566, 4.568, 7.891], [2.079, 6.94, 4.966]], "Zr": [[7.653, 0.944, 0.987], [0.034, 4.762, 10.66], [9.923, 1.597, 9.135], [7.551, 0.37, 7.005], [3.729, 3.979, 10.678], [1.901, 6.779, 1.593], [10.674, 9.902, 6.588], [5.257, 9.37, 9.281], [4.272, 0.953, 5.175], [9.422, 1.094, 4.035], [7.66, 3.559, 6.146], [4.878, 3.106, 7.59], [0.103, 0.95, 1.081], [3.174, 5.243, 5.07], [1.275, 7.721, 8.99], [0.096, 2.934, 6.347], [8.445, 7.162, 9.405], [5.591, 3.163, 3.369], [3.023, 8.38, 6.187], [7.076, 9.528, 4.227], [8.894, 6.669, 1.986], [7.039, 3.838, 9.826], [2.481, 1.214, 8.914], [2.013, 10.178, 3.366], [5.935, 6.592, 7.013], [5.999, 6.588, 3.783], [8.759, 6.692, 5.464], [2.221, 2.782, 3.217], [4.103, 0.878, 1.096]]}}, "run_times": ["melt and quench on the learned potential PET-MAD-S 1.6 (with VASP's single points, to correct its pressure), 6 runs (97 to 102 atoms): 6,710 to 9,706 s each on 4 vCPUs (AMD EPYC).", "r²SCAN+rVV10 relaxation in VASP, 6 runs (97 to 102 atoms): 257 to 945 s each on 16 vCPUs (AMD EPYC, Intel Xeon).", "r²SCAN response to a field in VASP, 4 runs (97 to 102 atoms): 1,031 to 1,952 s each on 16 vCPUs (AMD EPYC, Intel Xeon).", "r²SCAN+rVV10 force constants in VASP, 4 runs (97 to 102 atoms): 408 to 670 s each on 16 vCPUs (Intel Xeon).", "r²SCAN+rVV10 elastic constants in VASP, 6 runs (97 to 102 atoms): 753 to 1,122 s each on 16 vCPUs (AMD EPYC, Intel Xeon).", "HSE06 levels in VASP, 4 runs (97 to 102 atoms): 282 to 342 s each on 16 vCPUs (AMD EPYC, Intel Xeon).", "r²SCAN optical spectrum in VASP, 4 runs (97 to 102 atoms): 915 to 1,313 s each on 16 vCPUs (AMD EPYC)."]}